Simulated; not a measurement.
{"formula": "Sr3Fe2GaO9", "space_group": "P-3m1", "property": "magnetic moments under pressure", "method": {"name": "r²SCAN+U (U = 2.5 eV on Fe), from cells of slightly less and more volume with the shape and atoms relaxed, at 0 K", "program": "dft", "known_error": "In our tests of r²SCAN on three strongly magnetic metals, the net moment's fall with pressure was within 12% of the measured one in two of them, but three times too small in YFe₂, and in 29 crystals whose d ln m/d ln V was 1 or more, another meta-GGA found no magnetic order in half, and typically differed by a factor of two in the rest."}, "notes": ["The remaining notes are on the crystal's structure and ground state.", "r²SCAN+U can choose the wrong magnetic order, or give one to a crystal that really has none."], "caution": "The crystal's structure or ground state is in some doubt; see the notes after the results.", "structure": {"cell": {"a": 5.437, "c": 6.669}, "sites": [["Sr", "1a", 0, 0, 0], ["Sr", "2d", "1/3", "2/3", 0.3322], ["Fe", "2d", "1/3", "2/3", 0.8307], ["Ga", "1b", 0, 0, 0.5], ["O", "3e", 0.5, 0, 0], ["O", "6i", 0.1689, 0.8311, 0.6712]], "relaxed_in": "r²SCAN+U (U = 2.5 eV on Fe)", "starting_structure": "a calculated one from the Alexandria database"}, "values": {"log_moment_slope_with_log_volume": 0.75, "hydrostatic_bulk_modulus_GPa": 152}, "ground_state": {"method": "r²SCAN+U", "program": "dft", "energy_above_hull_meV_per_atom": 40, "magnetic_order": "ferromagnetic"}, "notes_on_the_results": {"notes": ["With 2% less and more volume (steps of 0.02 in ln V), and the shape and atoms relaxed, in the same magnetic order, the pressure changes by +3.19 and −2.87 GPa, which is a bulk modulus of 152 GPa. Each 1% of volume changes a by 0.34% and c by 0.32%.", "The integral of the spin density's size, which is 0.56 μB per atom, changes by −1.43% when squeezed and by +1.56% when stretched, so d ln m/d ln V is 0.75. The net moment changes by −0.116 and +0.177 μB per formula unit.", "The remaining notes are on the crystal's structure and ground state.", "The crystal comes out as a metal with its U, which suits insulators: a U favours moments, and an order of charges or orbitals that would open a gap can be missed."]}, "run_times": {"this_property": ["r²SCAN+U relaxation in a fixed cell, 5 runs (15 atoms, 486 k-points, spin-polarised): from 13 s (2 steps) to 56 s (5 steps) on 16 vCPUs, summing to 2.5 min."]}}